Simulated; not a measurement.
{"material": "amorphous SiO₂/largely crystalline HfO₂ with an oxide layer of 75% Ti and 25% Mg", "family": "dipole layers between amorphous silica and largely crystalline hafnia", "design": {"dopant": "Mg", "codopant": "Ti", "share": 75}, "added_cations_1e14_per_cm2": {"Mg": 1.81, "Ti": 5.44}, "method": "Learned potentials made this structure. NEP89 quenched the two films, and PET-MAD relaxed them, and then, with every mass set to 25 u, melted the middle of the stack at 5000 K, held it at 3200 K for 4.5 ps, cooled it to 1400 K in 9 ps and then to 100 K, and relaxed it. r²SCAN at 500 eV (PAW, Γ point, dipole correction) then relaxed it for up to 12 steps, towards 0.12 eV/Å. Atoms tagged 0 stayed where the potentials put them, and those tagged 2 moved as one body. The undoped stacks' and crystalline oxides' values were calculated beforehand in the DFT code, with the same PAW files. A threshold shift is the vacuum step of a blank, which is the same stack with a layer of HfO₂, less this stack's.", "check_against_measurements": "This method missed its check: for six elements, differences between mean shifts were 0.32 V off, where 0.25 was allowed and predicting no change gives 0.44. That supports a large change's direction, and not its size. The other quantities are unchecked. Measured with Ti alone, in other stacks: about +0.25 V for 1 nm of its oxide (Maeng et al., Applied Physics Letters 96, 082905, 2010).", "limits": "There is no silicon channel, gate metal or fixed charge, and the layer was put at the interface by hand. The potentials have no explicit long-range electrostatics. PET-MAD's energies favour large dipoles more than r²SCAN's do, so it probably exaggerates differences between layers. The slab's free faces can set its gap. The melt's height is fixed by an assumed volume for each oxide, which the added thickness mostly repeats.", "note": "This is one small glass. Its step scatters from glass to glass by 0.6 to 1.2 V, depending on the layer, so only the mean of many is a prediction. A state's shares are as the DFT code divides it among the atoms, and another division would give other shares.", "zero_of_the_shifts": "The blank only adds HfO₂ to HfO₂, which should shift nothing, yet its vacuum step lies 0.26 ± 0.05 V from that of the stack with no layer, for an unknown cause. So the zero of these shifts is unsure by about that much, and those from the blank were mostly more negative than the measured ones. This layer's mean shift is negative from the blank and positive from the stack with no layer, so the calculation doesn't show which way it moves a threshold.", "threshold_shift_of_all_cells_V": {"mean": -0.209, "standard_error": 0.064, "cells": 125, "mean_from_the_stack_with_no_layer": 0.057}, "r2SCAN": {"vacuum_step_hafnia_less_silica_eV": -0.341, "slab_gap_eV": 2.346, "highest_filled_state_shares": {"Si": 0.0, "O": 0.94, "Hf": 0.05, "Mg": 0.0, "Ti": 0.0}, "lowest_empty_state_shares": {"Si": 0.01, "O": 0.21, "Hf": 0.01, "Mg": 0.0, "Ti": 0.77}, "threshold_shift_V": -1.443, "largest_force_left_eV_per_angstrom": 0.113, "dopants": {"Mg": {"effective_coordination_number": 4.32, "oxygen_bond_angstrom": 1.973, "share_of_its_oxygens_on_Si": 0.22, "share_of_its_oxygens_on_Hf": 0.78}, "Ti": {"effective_coordination_number": 4.19, "oxygen_bond_angstrom": 1.858, "share_of_its_oxygens_on_Si": 0.48, "share_of_its_oxygens_on_Hf": 0.52}}, "Si_O_Si_bridges": 38, "oxygens_on_one_Si": 20, "O_O_bonds": 0}, "structure_from_the_learned_potentials": {"cell_angstrom": [10.5, 10.5, 29.0], "elements": "Si Si Si O O Si O Si O O O O O Si O Si O Si O O O Si O O Si O O O O O Si Si Si O Si Si O Si O O O O Si O Si O O O O O Si Si O O O Si Si O O O Si O O Si O O O O O O O O O O Hf O Hf Hf Hf O O Hf O O O O O O Hf Hf O Hf Hf O O Hf Hf O O Hf Hf Hf O O O Hf O Hf O Hf Hf O O O O O Hf O O Hf O O O O O O O O O O Hf O O O O O Hf O O Hf O O O Hf O Mg O O O O O Ti O Ti Ti Mg O Ti O Ti O O O Ti O O", "tags": "0111111110000101010111011111001000110011111001111100000000010000100101112111222211211221122121221212212121112212111211221111212112112221212222211111111111111111111111", "positions_angstrom": [[6.223, 4.49, 6.649], [6.344, 4.672, 9.601], [8.124, 2.713, 10.679], [2.612, 2.886, 14.17], [8.082, 0.728, 16.613], [1.093, 5.532, 11.061], [0.983, 4.781, 9.623], [8.517, 6.998, 16.087], [8.273, 4.562, 13.4], [4.187, 0.811, 5.998], [7.568, 8.087, 6.1], [6.368, 3.982, 8.177], [7.666, 4.291, 5.901], [4.897, 5.209, 14.142], [9.73, 7.758, 7.581], [0.335, 3.72, 15.988], [4.166, 2.169, 8.192], [7.183, 3.395, 13.532], [9.373, 4.705, 7.835], [5.661, 3.958, 13.344], [10.31, 2.346, 15.312], [1.398, 9.7, 13.003], [4.89, 8.663, 6.453], [0.304, 0.174, 13.628], [6.422, 7.554, 12.647], [7.383, 5.918, 9.941], [5.771, 7.809, 11.135], [6.842, 10.184, 11.013], [3.679, 10.112, 8.292], [10.27, 10.38, 7.309], [7.405, 0.039, 9.493], [9.988, 9.17, 8.322], [6.169, 7.696, 6.909], [6.127, 0.39, 8.474], [6.116, 6.948, 9.801], [2.066, 4.337, 13.713], [9.416, 6.224, 5.551], [9.2, 7.764, 6.046], [9.417, 3.509, 10.156], [1.766, 4.475, 12.103], [4.347, 8.397, 15.465], [7.972, 7.27, 12.597], [1.716, 8.493, 10.333], [8.571, 9.499, 8.999], [10.389, 3.931, 8.848], [3.315, 5.358, 13.862], [8.206, 1.412, 9.762], [6.698, 3.49, 10.608], [1.788, 6.889, 10.546], [5.575, 6.501, 13.445], [9.216, 4.729, 6.205], [3.746, 9.859, 6.672], [6.428, 7.874, 8.532], [5.076, 3.48, 6.043], [2.205, 9.547, 6.131], [0.645, 10.102, 5.975], [0.906, 2.618, 6.306], [0.977, 9.071, 8.943], [0.717, 1.18, 5.503], [5.041, 5.693, 9.681], [3.995, 2.358, 6.572], [5.842, 6.102, 6.61], [2.51, 2.918, 6.18], [4.596, 0.791, 8.955], [4.448, 0.937, 10.516], [0.59, 2.769, 7.926], [10.373, 3.712, 5.629], [0.866, 9.114, 11.576], [10.183, 8.895, 5.28], [5.116, 5.186, 15.697], [2.864, 10.433, 12.597], [1.803, 3.497, 16.667], [9.788, 4.724, 21.898], [4.275, 8.374, 19.541], [4.739, 4.665, 17.556], [1.324, 8.346, 19.255], [1.039, 0.59, 22.191], [6.288, 8.498, 23.288], [2.784, 3.251, 23.29], [6.288, 9.972, 21.898], [7.832, 5.553, 16.024], [10.001, 2.31, 19.584], [6.287, 1.999, 21.705], [3.281, 8.865, 10.495], [6.477, 8.992, 18.613], [4.536, 1.955, 23.663], [1.038, 1.96, 23.663], [4.33, 0.689, 20.073], [6.56, 2.458, 19.614], [9.788, 3.253, 23.29], [2.789, 9.974, 21.904], [9.956, 7.416, 19.523], [6.285, 3.25, 23.29], [1.176, 3.336, 19.618], [1.038, 7.208, 23.663], [9.791, 8.502, 23.292], [0.952, 10.125, 18.337], [2.788, 2.002, 21.704], [0.674, 9.829, 16.285], [4.538, 0.588, 22.189], [4.535, 5.836, 22.183], [4.661, 10.028, 18.464], [6.291, 7.248, 21.701], [3.2, 5.831, 17.899], [8.034, 1.955, 23.661], [9.78, 0.495, 15.37], [6.151, 1.061, 18.286], [2.83, 2.291, 19.662], [8.039, 7.205, 23.657], [1.037, 5.841, 22.187], [6.088, 7.271, 19.605], [1.034, 4.402, 23.716], [5.546, 0.098, 16.155], [0.951, 6.058, 20.071], [2.917, 9.311, 17.5], [4.536, 4.396, 23.711], [8.149, 4.973, 17.958], [10.171, 1.218, 17.971], [9.794, 2.004, 21.706], [2.788, 8.5, 23.29], [4.578, 3.309, 19.255], [8.316, 3.564, 19.55], [9.566, 7.101, 14.832], [8.052, 1.018, 20.064], [8.036, 4.397, 23.712], [9.226, 6.896, 17.597], [9.79, 9.974, 21.903], [8.103, 6.362, 19.915], [5.39, 0.878, 13.046], [6.287, 4.722, 21.898], [2.769, 6.905, 19.501], [7.143, 2.392, 14.77], [4.539, 7.203, 23.656], [2.786, 7.251, 21.703], [9.798, 7.254, 21.704], [7.866, 2.278, 12.306], [8.036, 5.836, 22.185], [1.12, 0.768, 20.086], [2.785, 4.724, 21.901], [8.038, 0.586, 22.19], [4.54, 9.645, 23.715], [8.036, 9.646, 23.715], [1.04, 9.65, 23.72], [4.537, 9.825, 11.633], [4.54, 2.721, 16.45], [3.617, 1.434, 13.562], [6.783, 3.379, 17.572], [9.587, 9.27, 18.898], [3.004, 0.502, 15.232], [6.236, 5.88, 18.169], [8.109, 10.369, 14.117], [2.903, 2.127, 16.246], [7.41, 8.195, 15.94], [2.62, 9.288, 15.665], [5.947, 9.092, 15.29], [7.991, 10.308, 18.456], [4.554, 5.981, 20.166], [7.112, 0.445, 12.826], [2.713, 1.236, 17.92], [6.6, 1.753, 16.495], [0.711, 4.683, 14.625], [5.985, 9.02, 13.251], [10.28, 6.009, 11.894], [9.215, 6.119, 13.326], [1.868, 8.589, 14.099], [9.849, 4.179, 17.169]]}, "structure_after_r2SCAN": {"cell_angstrom": [10.5, 10.5, 29.0], "elements": "Si Si Si O O Si O Si O O O O O Si O Si O Si O O O Si O O Si O O O O O Si Si Si O Si Si O Si O O O O Si O Si O O O O O Si Si O O O Si Si O O O Si O O Si O O O O O O O O O O Hf O Hf Hf Hf O O Hf O O O O O O Hf Hf O Hf Hf O O Hf Hf O O Hf Hf Hf O O O Hf O Hf O Hf Hf O O O O O Hf O O Hf O O O O O O O O O O Hf O O O O O Hf O O Hf O O O Hf O Mg O O O O O Ti O Ti Ti Mg O Ti O Ti O O O Ti O O", "tags": "0111111110000101010111011111001000110011111001111100000000010000100101112111222211211221122121221212212121112212111211221111212112112221212222211111111111111111111111", "positions_angstrom": [[6.223, 4.49, 6.649], [6.372, 4.673, 9.603], [8.151, 2.719, 10.642], [2.883, 2.992, 14.089], [8.378, 0.817, 16.587], [1.244, 5.543, 10.994], [1.027, 4.754, 9.591], [8.837, 7.104, 16.027], [8.475, 4.589, 13.337], [4.187, 0.811, 5.998], [7.568, 8.087, 6.1], [6.368, 3.982, 8.177], [7.666, 4.291, 5.901], [5.135, 5.275, 14.11], [9.73, 7.758, 7.581], [0.655, 3.812, 15.921], [4.166, 2.169, 8.192], [7.376, 3.44, 13.496], [9.373, 4.705, 7.835], [5.861, 4.011, 13.305], [10.609, 2.432, 15.267], [1.564, 9.682, 13.004], [4.89, 8.663, 6.453], [0.487, 0.195, 13.597], [6.672, 7.613, 12.628], [7.442, 5.905, 9.897], [5.93, 7.832, 11.146], [6.91, 10.232, 10.997], [3.679, 10.112, 8.292], [10.27, 10.38, 7.309], [7.424, 0.069, 9.472], [9.988, 9.17, 8.322], [6.169, 7.696, 6.909], [6.127, 0.39, 8.474], [6.181, 6.948, 9.812], [2.329, 4.434, 13.63], [9.416, 6.224, 5.551], [9.2, 7.764, 6.046], [9.442, 3.527, 10.152], [2.017, 4.547, 12.019], [4.622, 8.484, 15.41], [8.216, 7.327, 12.529], [1.812, 8.5, 10.297], [8.571, 9.499, 8.999], [10.389, 3.931, 8.848], [3.565, 5.468, 13.788], [8.226, 1.452, 9.675], [6.718, 3.482, 10.597], [1.89, 6.891, 10.404], [5.86, 6.558, 13.448], [9.216, 4.729, 6.205], [3.746, 9.859, 6.672], [6.428, 7.874, 8.532], [5.076, 3.48, 6.043], [2.205, 9.547, 6.131], [0.645, 10.102, 5.975], [0.906, 2.618, 6.306], [0.977, 9.071, 8.943], [0.717, 1.18, 5.503], [5.088, 5.708, 9.732], [3.995, 2.358, 6.572], [5.842, 6.102, 6.61], [2.51, 2.918, 6.18], [4.596, 0.791, 8.955], [4.491, 0.922, 10.52], [0.59, 2.769, 7.926], [10.373, 3.712, 5.629], [1.012, 9.062, 11.597], [10.183, 8.895, 5.28], [5.374, 5.249, 15.659], [3.006, 10.423, 12.571], [2.136, 3.601, 16.575], [10.169, 4.863, 21.863], [4.633, 8.479, 19.452], [5.095, 4.775, 17.544], [1.684, 8.437, 19.155], [1.42, 0.728, 22.156], [6.669, 8.637, 23.253], [3.165, 3.39, 23.255], [6.669, 10.11, 21.864], [8.18, 5.646, 15.941], [10.373, 2.442, 19.551], [6.669, 2.138, 21.67], [3.392, 8.86, 10.475], [6.847, 9.126, 18.598], [4.917, 2.093, 23.628], [1.419, 2.098, 23.628], [4.689, 0.799, 20.032], [6.939, 2.596, 19.601], [10.169, 3.392, 23.255], [3.17, 10.113, 21.869], [10.324, 7.527, 19.49], [6.666, 3.389, 23.255], [1.554, 3.454, 19.553], [1.419, 7.346, 23.629], [10.172, 8.641, 23.257], [1.296, 10.248, 18.311], [3.169, 2.141, 21.67], [0.964, 9.942, 16.263], [4.919, 0.726, 22.155], [4.917, 5.975, 22.148], [5.021, 10.148, 18.42], [6.672, 7.387, 21.666], [3.559, 5.934, 17.87], [8.415, 2.094, 23.626], [10.051, 0.59, 15.362], [6.506, 1.192, 18.289], [3.201, 2.406, 19.634], [8.42, 7.344, 23.622], [1.418, 5.98, 22.152], [6.462, 7.392, 19.564], [1.415, 4.54, 23.682], [5.814, 0.16, 16.219], [1.322, 6.18, 20.042], [3.249, 9.456, 17.448], [4.918, 4.535, 23.676], [8.5, 5.09, 17.901], [10.505, 1.338, 17.938], [10.175, 2.143, 21.671], [3.17, 8.639, 23.255], [4.95, 3.427, 19.234], [8.689, 3.702, 19.501], [9.852, 7.228, 14.746], [8.426, 1.162, 20.03], [8.417, 4.536, 23.677], [9.546, 7.023, 17.532], [10.171, 10.113, 21.868], [8.469, 6.48, 19.873], [5.521, 0.878, 13.047], [6.668, 4.86, 21.863], [3.136, 7.014, 19.465], [7.354, 2.438, 14.73], [4.92, 7.342, 23.622], [3.168, 7.39, 21.668], [10.18, 7.392, 21.669], [7.984, 2.302, 12.261], [8.418, 5.975, 22.15], [1.491, 0.894, 20.045], [3.166, 4.863, 21.866], [8.419, 0.725, 22.155], [4.921, 9.783, 23.68], [8.418, 9.785, 23.681], [1.421, 9.789, 23.685], [4.672, 9.808, 11.621], [4.877, 2.802, 16.447], [3.736, 1.475, 13.452], [7.134, 3.487, 17.532], [9.945, 9.388, 18.909], [3.268, 0.6, 15.186], [6.598, 6.014, 18.101], [8.314, 10.462, 14.101], [3.238, 2.219, 16.208], [7.706, 8.283, 15.893], [2.89, 9.38, 15.642], [6.222, 9.182, 15.287], [8.354, 10.435, 18.45], [4.939, 6.107, 20.125], [7.255, 0.471, 12.834], [3.054, 1.363, 17.882], [6.88, 1.846, 16.502], [0.981, 4.771, 14.55], [6.249, 9.072, 13.239], [10.462, 6.007, 11.873], [9.422, 6.158, 13.316], [2.08, 8.62, 14.118], [10.194, 4.296, 17.108]]}, "run_times": ["melt and quench of 2 cells with the learned potential PET-MAD, 64 runs (166 atoms): 2,293 to 5,733 s each on 4 vCPUs (AMD EPYC, Intel Xeon).", "r²SCAN relaxation, 127 runs (166 atoms): 90 to 1,188 s each on 16 vCPUs (AMD EPYC, Intel Xeon).", "HSE06 single point, 4 runs (166 atoms): 429 to 590 s each on 16 vCPUs (AMD EPYC)."]}